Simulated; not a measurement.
{"formula": "CsKPuCl6", "space_group": "P-31c", "property": "relaxed structure and formation energy", "method": {"name": "r²SCAN+rVV10", "program": "dft", "known_error": "On compounds of Pa to Cm in our tests, with or without rVV10, it missed over 50 measured formation enthalpies by 0.07 to 0.08 eV per atom and 147 volumes by 2.2% on average."}, "notes": ["A learned potential took the relaxation's first steps, and DFT finished it. No distortion of lower symmetry was looked for, except any that an order of spins or orbitals brings, so the crystal may be unstable against one.", "The values with spin–orbit coupling rest on a further run, with no atom moved and the spins started along c. All the others leave it out. With Pa to Cm we haven't tested the coupling's effect on the formation energy against measurement, and it can differ much between functionals and between programs.", "The hull is built from a list of measured and predicted phases of these elements, in the same method. Most of those were relaxed by a learned potential and then loosely by DFT, which in a few left the potential's cell as it was.", "In our tests the cohesive energies of Th to Cm missed by up to 1 eV per atom.", "The density takes Pu's mass number as 244.", "The formation energy is relative to bcc Cs, bcc K, distorted δ-Pu (not its usual form, antiferromagnetic in r²SCAN+rVV10, unlike the real metal) and Cl₂ molecules.", "Our list of phases has no other structure of this formula, so none was compared.", "A partly filled 5f shell has several states in r²SCAN, and a calculation can end in one that is up to 0.1 eV per atom above the lowest, with another gap and another ranking of the magnetic orders.", "The moments on plutonium are the spins alone, without the orbital moment, which opposes the spin and is usually as large or larger. The real moments on plutonium, and their order, may be quite different, or they may vanish.", "Plutonium has no stable isotope, so this crystal is radioactive.", "With spin–orbit coupling a gap in r²SCAN+rVV10 is usually too narrow, so it needn't be nearer the real one than the gap without.", "r²SCAN+rVV10 can choose the wrong magnetic order, or give one to a crystal that really has none."], "caution": "Some of these results are doubtful; see the notes after them.", "structure": {"cell": {"a": 7.783, "c": 12.738}, "sites": [["Cs", "2b", 0, 0, 0], ["K", "2c", "1/3", "2/3", 0.25], ["Pu", "2d", "2/3", "1/3", 0.25], ["Cl", "12i", 0.0487, 0.401, 0.6341]], "relaxed_in": "r²SCAN+rVV10", "before_relaxation": {"source": "a calculated one from the Alexandria database", "space_group": "P-31c", "cell": {"a": 7.79, "c": 14.109}, "sites": [["Cs", "2b", 0, 0, 0], ["K", "2c", "1/3", "2/3", 0.25], ["Pu", "2d", "2/3", "1/3", 0.25], ["Cl", "12i", 0.0543, 0.3977, 0.6438]]}}, "values": {"formation_energy_eV_per_atom": -2.248, "energy_above_hull_meV_per_atom": 62, "cohesive_energy_eV_per_atom": 3.72, "band_gap_eV": 1.27, "gap_is_direct": true, "least_direct_gap_eV": 1.27, "density_g_per_cm3": 3.12, "volume_Å3_per_atom": 37.13, "magnetic_order": "ferromagnetic", "kind_of_order_is_decided_in_this_method": false, "net_moment_μB_per_formula_unit": 4.0, "formation_energy_with_spin_orbit_eV_per_atom": -2.26, "band_gap_with_spin_orbit_eV": 1.16, "dimensions_of_bonding": 3, "is_polar": false, "nearest_neighbours_Å": {"Pu–Cl": 2.6, "K–Cl": 3.12, "Cs–Cl": 3.41}, "neighbours": {"Cs": "6 Cl at 3.41 Å [CsCl₆ octahedron, angles 83 to 97°]", "K": "6 Cl at 3.12 Å", "Pu": "6 Cl at 2.60 Å [PuCl₆ octahedron, angles 85 to 93°]", "Cl": "1 Pu at 2.60 Å, 1 K at 3.12 Å and 1 Cs at 3.41 Å"}, "lowest_mixture_of_other_formulas": [{"formula": "Cs2PuCl6", "space_group": "P-3m1", "share_of_atoms": 0.5, "formation_energy_eV_per_atom": -2.354, "structure_is_from": "the Materials Project"}, {"formula": "K2PuCl6", "space_group": "P2_1/c", "share_of_atoms": 0.5, "formation_energy_eV_per_atom": -2.264, "structure_is_from": "Alexandria"}], "energy_above_that_mixture_meV_per_atom": 62}, "notes_on_the_results": {"notes": ["The magnetic order is undecided, since the lowest states are too close to rank with confidence.", "A distortion to a lower symmetry strains the crystal by up to 1.8% and shifts atoms by up to 0.05 Å, which is averaged out in the structure that is given.", "The magnetic order is in doubt, since the runs that ranked the orders may have filled the orbitals differently.", "The band gap is direct, at Γ. Both edges of the gap belong to the majority spin. The conduction bands are as low at M, to within 0.01 eV. r²SCAN puts the filled 5f levels of plutonium too high and the empty ones too low, so the real gap may be much wider than r²SCAN's, as it was by 1.5 to 2 eV in our tests of three dioxides."]}, "run_times": {"relaxation_and_ground_state": ["The learned potential PET-OMat, first guess at the structure, which DFT may not use (18 atoms): 6 s on 4 vCPUs (AMD EPYC).", "r²SCAN+rVV10 single point, 3 runs (18 atoms, 18 k-points, spin-polarised): from 2.5 min (light settings) to 2.7 min on 4 vCPUs (Intel Xeon), summing to 7.9 min.", "r²SCAN+rVV10 single point, 22 runs (spin-polarised): from 32 s (18 atoms, 48 k-points, light settings) to 7.9 min (36 atoms, 48 k-points, light settings) on 16 vCPUs (Intel Xeon), summing to 53 min.", "r²SCAN+rVV10 relaxation, 9 runs (spin-polarised): from 97 s (18 atoms, 75 k-points, 2 steps) to 36 min (36 atoms, 12 k-points, 21 steps) on 16 vCPUs, summing to 1.8 h.", "r²SCAN+rVV10 single point with band energies, 3 runs (18 atoms, spin-polarised): from 69 s (12 k-points, bands at 16 k-points) to 2.8 min (60 k-points, bands at 13 k-points) on 16 vCPUs (Intel Xeon), summing to 6.4 min.", "r²SCAN+rVV10+SOC single point with band energies, 2 runs (18 atoms, 12 k-points): 17 min (bands at 16 k-points) and 53 min (with a search for the band edges over many further k-points) on 16 vCPUs (Intel Xeon).", "Together these used 64 vCPU-hours."]}}